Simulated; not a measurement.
{"title": "Selective deposition: binding and first reactions of PhSH [benzenethiol] on bare Mo(110)", "notation": "A star marks what is bound to the surface.", "series": [{"series": "Selective deposition: PhSH [benzenethiol] on each surface", "what_changes": "the surface"}, {"series": "Selective deposition: each inhibitor on bare Mo(110)", "what_changes": "the inhibitor"}], "method": {"slab": "The slab was cut from the bulk crystal, with 4 atomic layers. The lowest 2 are held at the bulk's places. For this record DFT relaxed all but the 32 held atoms of the slab's 64 (Mo₆₄), in a periodic cell of 10.89 by 10.89 Å at 109° (1.12 nm²) that is 27.5 Å high.", "dft": "Plane-wave PAW DFT, with a cutoff of 510 eV (around which the plane waves fade out), a 3×3 mesh of k-points centred on Γ, Gaussian smearing of 0.2 eV and a dipole correction. Each gas is one molecule in a box, at the same cutoff. Structures were converged on r²SCAN+rVV10's own forces, to 0.03 eV/Å unless a doubt says otherwise, by our optimiser, in which a learned potential only chooses the next point. Each energy is then a single point with a search for lower electronic states, magnetic ones included. The values in optB88-vdW, rev-vdW-DF2 and RPBE are such single points on r²SCAN+rVV10's structures, and not those methods' own minima or saddles. RPBE has no dispersion term, so can put a state that dispersion binds, as it does a large adsorbed molecule, far too high.", "search_for_poses": "Poses of the whole molecule were proposed by the learned potential PET-MAD-S 1.6.0 and another learned potential, from 240 starts and by brief heating. DFT relaxed 6 of the lowest. The bound state is the lowest that stayed whole, of those and of the reactions' own starts, and a lower one may exist.", "search_for_reactions": "The sorts of reaction were chosen by rule, from the molecule's groups and the face's sites. Each was searched with the potential PET-MAD (PET-MAD-S 1.6, learned from r²SCAN without spin), with D3(BJ) added, from many docked starts at a few sites of each kind and from the lowest poses, by climbing from half-made bonds and by driving them. DFT followed the likeliest paths of the likeliest sorts, going by their tops and by how firmly their products are held. A product is its own path's, and a lower one may lie at another site. A saddle has a negative curvature in DFT, and was followed down on both sides. No barrier was searched for between the gas, the bound state and a path's own start. A lower path, or another reaction altogether, may exist.", "warnings": "The optimiser's points go through the program's interface for dynamics, which can warn of a trajectory's energy whenever the search jumps to an unrelated structure. A real change of electronic state at a given structure shows against its single point, and is then listed as a doubt.", "states": "All of these are r²SCAN+rVV10's, unless a key names another method. An atom's number is its place in the cell, and a bonded neighbour is any atom within about 1.3 times the sum of the covalent radii, which at a saddle can be a mere contact. Energies count from the surface before the step, with any arriving gas far away. An imaginary wavenumber is from DFT's curvature along a direction that the optimiser's model gave, so its size is a lower limit. Where a molecule has no bound empty level, its LUMO is a state of its box. A d band's centre is taken from 10 eV below the Fermi level to 5 eV above. The dipole is the whole cell's, and is positive where its positive end is on top. Positions are those of the molecule and the atoms that hold it, with the vacuum along +z."}, "known_errors": ["This method's transition states missed our check against measurements: r²SCAN+rVV10 put 18 of 19, mostly of small molecules on silicon and metals, lower against the gas than experiments do, and was off by 0.38 eV on average (76% of their mean size, or 3.7 decades in a rate at 250 °C), and rev-vdW-DF2 by 0.30 eV (59%). A second check judged r²SCAN+rVV10's mean errors by pass marks that we fixed beforehand. Its measurements are mostly of small molecules, and its desorptions mostly of weakly bound ones, near 200 K. The 55 free-energy barriers to desorption from metals were 22% off, mostly too high, which passes, but is no better than guessing one value for all (rev-vdW-DF2 was 30% off, mostly too low, and misses). Without Au and Ag r²SCAN+rVV10's error is 32%, which would miss. The 31 on bare oxides and graphite were 18% off, which passes (rev-vdW-DF2 was 29% off, and misses). The 20 prefactors of desorption were 1.5 decades off, mostly too high, which only just passes, but is no better than guessing one value for all. The 16 free-energy barriers to a first reaction on metals were 26% off, mostly too low, which misses (rev-vdW-DF2 was 26% off, mostly too low, and misses). The 14 free-energy barriers to a layer's decomposition on metals were 51% off, mostly too high, which misses, and is no better than guessing one value for all (rev-vdW-DF2 was 50% off, and misses). The worst was four times too high, in a perfect layer that left its fragments no free site, and 3 more layers gave no value. The 10 chances that a precursor reacts at a collision were 4.2 decades off, too high in 8, which misses, and is no better than guessing one value for all (rev-vdW-DF2 was 4.0 decades off, too high in 8, and misses). About half of those references are our estimates from the dose that saturates a face, whereas the calculation is for its best site. The 12 chances that H₂ or CH₄ reacts at a collision with a metal were 1.6 decades off, too high in 12, which passes (rev-vdW-DF2 was 1.0 decades off, too high in 10, and passes). The 43 full layers' densities were 27% off, which misses. On metals the outcome was right for 42 of 43 molecules that react on heating, and 18 of 27 that leave whole, which misses. Another 5 of its slowest cases hadn't ended. No rate was checked for a precursor of Mo, Ru or Hf, on a native oxide, or for any precursor on a layer.", "In r²SCAN+rVV10, 39 bound states moved by 0.02 eV on average (1% of the binding), and by 0.2 eV at most. The tops of 34 fastest reactions moved by 0.11 eV (11% of the barrier): four were lower by 0.1 to 0.5 eV, and three were higher, the worst by 0.8 and 1.2 eV. Once a slower reaction's top fell by 0.5 eV, which made it the fastest. Both searches share their potentials and their rules for sites, so they can miss the same path.", "Outside the rates, energies are electronic ones, extrapolated to no smearing, with no zero-point, thermal or entropy terms and no spin–orbit coupling. They hold for this slab and coverage, and the slab's size wasn't varied for this case.", "The face is one ideal slab, without steps, defects or impurities other than any that its description names, and it carries one such molecule in each cell.", "These are calculated steps on ideal slabs, and no forecast of whether or where a film grows, even where the methods agree. A rule that we built on such steps called 22 of 50 published cases of selective deposition rightly (44%), where always saying “no selectivity” gets 25."], "binding": {"value": {"quantity": "adsorption energy, which is negative where it binds. With its sign turned it's the barrier to desorption, if none lies in the way of adsorption", "eV": {"r²SCAN+rVV10": -3.8, "optB88-vdW": -3.12, "rev-vdW-DF2": -3.43, "RPBE": -1.41}, "agreement": "The slab's 3 methods with dispersion agree on the sign, and span 0.68 eV, or 18% of r²SCAN+rVV10's value. RPBE, without dispersion, has the same sign as r²SCAN+rVV10."}, "relaxed_poses_above_the_lowest_in_r²SCAN+rVV10_eV": "0.00 (it reacted), 0.18 (it reacted), 0.24 (it reacted), 1.88, 2.10, 2.14. These are the relaxations' own energies, before any search for a lower magnetic state.", "held_by": "3 bonds between its S and the face's Mo and 9 bonds between its C and the face's Mo", "shortest_distances_Å": {"its S to the face's Mo": 2.43, "its C to the face's Mo": 2.19}, "its_most_stretched_bond": "C–C, by 5%", "states": {"the surface alone": {"bonded_neighbours_Å": {"Mo49": "10 Mo at 2.65 to 3.15", "Mo53": "10 Mo at 2.65 to 3.14"}, "bader_charges_e": {"Mo49": -0.07, "Mo53": -0.07}, "work_function_eV": 4.74, "d_band_centres_from_the_fermi_level_eV": {"Mo49": -0.34, "Mo53": -0.34}, "dipole_e_Å": 0.08}, "the free molecule": {"bonded_neighbours_Å": {"S65": "H72 1.34, C66 1.76", "C66": "C67 1.40, C71 1.40, S65 1.76"}, "bader_charges_e": {"S65": 0.1, "C66": -0.15}, "homo_lumo_gap_eV": {"r²SCAN+rVV10": 4.36}}, "the bound molecule": {"bonded_neighbours_Å": {"Mo49": "S65 2.43, 10 Mo at 2.63 to 3.18", "Mo53": "C66 2.19, C67 2.46, C71 2.47, 10 Mo at 2.66 to 3.12, S65 2.78", "S65": "H72 1.38, C66 1.78, Mo49 2.43, Mo52 2.52, Mo53 2.78", "C66": "C71 1.44, C67 1.46, S65 1.78, Mo53 2.19"}, "bader_charges_e": {"Mo49": 0.14, "Mo53": 0.31, "S65": -0.21, "C66": -0.29, "sum over the atoms from the gas": -1.35}, "work_function_eV": 3.82, "dipole_e_Å": 0.62}}, "vibrations": {"method": "r²SCAN+rVV10, harmonic, with imaginary wavenumbers written as negative", "moving_atoms": "C6H6S", "zero_point_energy_less_the_reactants_eV": -0.1, "wavenumbers_per_cm": [3159, 3150, 3141, 2959, 2900, 2239, 1415, 1379, 1347, 1333, 1317, 1207, 1129, 1080, 1022, 966, 962, 898, 891, 876, 849, 828, 716, 676, 635, 596, 542, 517, 472, 457, 384, 340, 290, 275, 252, 232, 173, 140, 123]}, "positions_Å": "Mo49 3.53 5.17 12.63; Mo52 4.58 2.58 12.66; Mo53 6.38 5.13 12.57; Mo54 5.37 7.71 12.59; Mo57 9.13 5.12 12.74; Mo58 8.17 7.66 12.69; S65 4.67 4.23 14.56; C66 6.21 5.10 14.75; C67 6.28 6.54 14.58; C68 7.53 7.24 14.84; C69 8.74 6.47 14.92; C70 8.72 5.03 14.90; C71 7.45 4.36 14.65; H72 4.14 4.20 15.84; H73 5.35 7.10 14.82; H74 7.49 8.20 15.35; H75 9.62 6.95 15.33; H76 9.50 4.49 15.42; H77 7.40 3.29 14.91"}, "reactions": [{"sort": "scission of its S–H bond", "equation": "PhSH → SPh* + H*, by S–H scission", "reacting_bonds": {"where_the_path's_search_began": "with the molecule's H brought to a Mo atom bonded to ten Mo, and its S to a Mo atom bonded to ten Mo", "bonds_to_break": ["S65–H72"], "pairs_that_the_search_drew_together": ["H72–Mo52", "S65–Mo64"]}, "outcome": "No barrier was found along this path. DFT followed it downhill to the reacted state. It starts 0.32 eV below the reactants apart, with the gas's nearest atom 3.2 Å from one of the surface's.", "values": [{"quantity": "reaction energy with all the products on the surface, from the reactants apart", "eV": {"r²SCAN+rVV10": -5.61, "optB88-vdW": -4.79, "rev-vdW-DF2": -5.12, "RPBE": -3.05}, "agreement": "The slab's 3 methods with dispersion agree on the sign, and span 0.82 eV, or 15% of r²SCAN+rVV10's value. RPBE, without dispersion, has the same sign as r²SCAN+rVV10."}], "states": [{"state": "the path's start", "is": "no minimum, but the point from which DFT's free relaxation began, as the potential's search placed it", "energy_eV": -0.32, "lengths_Å": {"S65–H72": 1.35, "H72–Mo52": 3.18, "S65–Mo64": 4.18}}, {"state": "the path's end", "is": "a minimum", "energy_eV": -5.61, "lengths_Å": {"S65–H72": 2.9, "H72–Mo52": 1.91, "S65–Mo64": 3.51}, "bonded_neighbours_Å": {"Mo52": "H72 1.91, S65 2.54, 10 Mo at 2.70 to 3.16", "Mo64": "H72 2.06, 10 Mo at 2.65 to 3.16", "S65": "C66 1.80, Mo51 2.49, Mo63 2.54, Mo52 2.54", "H72": "Mo52 1.91, Mo49 1.98, Mo64 2.06"}, "bader_charges_e": {"Mo52": 0.29, "Mo64": 0.1, "S65": -0.46, "H72": -0.48, "sum over the atoms from the gas": -1.98}, "work_function_eV": 4.07, "dipole_e_Å": 0.46, "other_bonds_since_the_reactants": "Mo49–H72, Mo50–C69, Mo50–C70, Mo50–C71, Mo51–S65, Mo51–C66, Mo51–C67, Mo51–C71 and 7 more formed"}], "positions_Å": {"the path's end": "Mo49 3.60 5.12 12.60; Mo50 6.35 -2.59 12.66; Mo51 5.45 0.00 12.63; Mo52 4.52 2.59 12.67; Mo54 9.12 -2.61 12.59; Mo55 8.18 0.00 12.67; Mo63 2.69 0.01 12.64; Mo64 1.75 2.61 12.61; S65 4.12 0.90 14.53; C66 5.58 -0.14 14.78; C67 6.88 0.47 14.80; C68 8.05 -0.34 14.86; C69 7.89 -1.77 14.62; C70 6.60 -2.40 14.86; C71 5.44 -1.58 14.78; H72 3.22 3.53 13.71; H73 6.94 1.52 15.11; H74 8.94 0.03 15.36; H75 8.77 -2.39 14.88; H76 6.55 -3.37 15.35; H77 4.47 -1.99 15.09"}}, {"sort": "scission of its C–S bond", "equation": "PhSH → S* + C₆H₅* + H*, in which further bonds part too", "reacting_bonds": {"where_the_path's_search_began": "with the molecule's C brought to a Mo atom bonded to ten Mo, and its S to a Mo atom bonded to ten Mo", "bonds_to_break": ["C66–S65"], "pairs_that_the_search_drew_together": ["C66–Mo53", "S65–Mo49"]}, "outcome": "One saddle was found on the path.", "doubts": ["Some of these results are doubtful; see the notes after them."], "values": [{"quantity": "barrier, from the bound molecule to the highest saddle", "eV": {"r²SCAN+rVV10": 0.54, "optB88-vdW": 0.41, "rev-vdW-DF2": 0.44, "RPBE": 0.44}, "agreement": "The slab's 3 methods with dispersion span 0.13 eV, or 24% of r²SCAN+rVV10's value."}, {"quantity": "energy of the highest saddle, from the reactants apart", "eV": {"r²SCAN+rVV10": -3.26, "optB88-vdW": -2.71, "rev-vdW-DF2": -3.0, "RPBE": -0.97}, "agreement": "The slab's 3 methods with dispersion agree on the sign, and span 0.55 eV, or 17% of r²SCAN+rVV10's value. RPBE, without dispersion, has the same sign as r²SCAN+rVV10."}, {"quantity": "reaction energy with all the products on the surface, from the reactants apart", "eV": {"r²SCAN+rVV10": -6.56, "optB88-vdW": -5.65, "rev-vdW-DF2": -5.97, "RPBE": -3.94}, "agreement": "The slab's 3 methods with dispersion agree on the sign, and span 0.91 eV, or 14% of r²SCAN+rVV10's value. RPBE, without dispersion, has the same sign as r²SCAN+rVV10."}], "states": [{"state": "the saddle", "is": "a saddle", "energy_eV": -3.26, "lengths_Å": {"C66–S65": 2.11, "C66–Mo53": 2.07, "S65–Mo49": 2.43}, "imaginary_wavenumber_per_cm": 418, "bonded_neighbours_Å": {"Mo49": "S65 2.43, 10 Mo at 2.64 to 3.17", "Mo53": "C66 2.07, C71 2.40, C67 2.42, 10 Mo at 2.69 to 3.12, S65 3.02", "S65": "H72 1.40, C66 2.11, Mo49 2.43, Mo52 2.50, Mo53 3.02", "C66": "C71 1.43, C67 1.44, Mo53 2.07, S65 2.11"}, "bader_charges_e": {"Mo49": 0.19, "Mo53": 0.37, "S65": -0.37, "C66": -0.26, "sum over the atoms from the gas": -1.52}, "work_function_eV": 4.02, "dipole_e_Å": 0.5, "other_bonds_since_the_reactants": "Mo52–S65, Mo53–C67, Mo53–C71, Mo54–C67, Mo56–C71, Mo57–C69, Mo57–C70, Mo57–C71 and 2 more formed"}, {"state": "the path's end", "is": "a minimum", "energy_eV": -6.56, "lengths_Å": {"C66–S65": 5.01, "C66–Mo53": 2.19, "S65–Mo49": 2.38}, "bonded_neighbours_Å": {"Mo49": "S65 2.38, 10 Mo at 2.66 to 3.31", "Mo53": "C66 2.19, C71 2.31, 10 Mo at 2.61 to 3.23", "S65": "Mo49 2.38, Mo64 2.40, Mo52 2.71, Mo61 2.78", "C66": "C67 1.45, C71 1.53, Mo53 2.19, Mo58 2.28, Mo54 2.31"}, "bader_charges_e": {"Mo49": 0.2, "Mo53": 0.35, "S65": -0.92, "C66": -0.66, "sum over the atoms from the gas": -2.93}, "work_function_eV": 4.12, "dipole_e_Å": 0.43, "other_bonds_since_the_reactants": "Mo52–S65, Mo53–C71, Mo54–C66, Mo57–C70, Mo57–C71, Mo58–C66, Mo58–C67, Mo58–C68 and 7 more formed, and S65–H72 parted"}], "notes_on_the_results": {"doubts": ["By the path's end, Mo52–S65, Mo59–H72, Mo60–H72, Mo61–S65, Mo64–S65 and Mo64–H72 formed, and S65–H72 parted too. The energies include that."]}}], "other_sorts_that_were_searched": [{"sort": "scission of one of its C–H bonds", "equation": "PhSH → C₆H₅S* + H*, by C–H scission", "outcome": "The potential ranked it behind those above, so DFT didn't follow it."}], "rates": {"about": "Rates are by transition-state theory, from each named method's energies on r²SCAN+rVV10's structures, with a value for each temperature. The spread is the range of the methods' logarithms. rev-vdW-DF2 and optB88-vdW are close kin, so their agreement shows little. Gases are ideal, with their translation, rigid rotation, symmetry number and spin. Calculated vibrations are r²SCAN+rVV10's harmonic ones, of the whole molecule and of the surface's light atoms that it engages. A small imaginary one counts as real, and any under 50 cm⁻¹ is raised to that. Estimated vibrations come from a rule of ours, which turns a gas's rigid motions into soft vibrations and is fitted to calculated ones, so their prefactors are only typical ones. On 919 calculated states, most of them outside that fit, it misses the free energy's thermal part by 12% on average (about 13-fold in a rate at 280 °C), and by far more with bulky ligands, so it's shifted to match a like calculated state where there is one. Every site is taken to cover 0.2 nm², to match the calculated one, to ignore its neighbours and to trap each molecule that strikes it while it's empty. Desorption follows from that by detailed balance. “At once” marks a constant over kT/h, about 10¹³ s⁻¹, where this theory fails and no spread is given. A reaction's rate is how fast an unreacted site is converted for good, if that were its only reaction. A product can fall back until its by-product leaves, or until a further step uses it up, which is assumed to take a second. Only the time that a site spends unreacted is counted, so a rate can exceed that step's. A reaction with no barrier, whose product lies below the bound molecule, is taken straight from the gas, with no wait as that molecule, so its rate is an upper limit. An H atom that splits off an arriving molecule on a metal is assumed not to return. The rate includes the wait for a molecule, so it can't exceed the collisions, and methods that all reach that limit may still differ on the barrier. Tunnelling, other conformers and a weakly bound molecule's free gliding are left out, so the spread isn't the whole error. These are single steps on an ideal face, and not rates of growth.", "celsius": [150, 250, 350, 450], "gas_pressure_Pa": 10, "log10_collisions_with_a_site_per_second": [4.4, 4.3, 4.3, 4.3], "the_whole_molecule": {"vibrations": "calculated", "entropy_of_adsorption_J_per_mol_K_at_250_C_and_1_bar": -224, "desorption": {"log10_prefactor_per_second_at_250_C": 19.8, "arrhenius_activation_energy_eV_at_250_C": {"r²SCAN+rVV10": 3.84, "rev-vdW-DF2": 3.47, "optB88-vdW": 3.17}, "log10_rate_constant_per_second": {"r²SCAN+rVV10": [-26.0, -17.2, -11.3, -7.0], "rev-vdW-DF2": [-21.6, -13.7, -8.3, -4.5], "optB88-vdW": [-17.9, -10.7, -5.8, -2.3], "spread": [8.1, 6.5, 5.5, 4.7]}}, "log10_share_of_sites_taken_if_it_did_not_react": {"r²SCAN+rVV10": [0.0, 0.0, 0.0, 0.0], "rev-vdW-DF2": [0.0, 0.0, 0.0, 0.0], "optB88-vdW": [0.0, 0.0, 0.0, 0.0], "spread": [0.0, 0.0, 0.0, 0.0]}}, "reactions": [{"equation": "PhSH → SPh* + H*, by S–H scission", "note": "No barrier was found on the path to its product, so its rate is an upper limit.", "vibrations": "calculated", "log10_chance_that_a_colliding_molecule_reacts_before_it_leaves": {"r²SCAN+rVV10": [0.0, 0.0, 0.0, 0.0], "rev-vdW-DF2": [0.0, 0.0, 0.0, 0.0], "optB88-vdW": [0.0, 0.0, 0.0, 0.0], "spread": [0.0, 0.0, 0.0, 0.0]}, "log10_rate_per_site_per_second_if_it_were_the_only_reaction": {"r²SCAN+rVV10": [4.4, 4.3, 4.3, 4.3], "rev-vdW-DF2": [4.4, 4.3, 4.3, 4.3], "optB88-vdW": [4.4, 4.3, 4.3, 4.3], "spread": [0.0, 0.0, 0.0, 0.0]}}, {"equation": "PhSH → S* + C₆H₅* + H*, in which further bonds part too", "vibrations": "calculated and estimated", "over_its_transition_state_from_the_bound_molecule": {"log10_prefactor_per_second_at_250_C": 13.0, "log10_rate_constant_per_second": {"r²SCAN+rVV10": [6.1, 7.4, 8.3, 9.0], "rev-vdW-DF2": [7.3, 8.4, 9.1, 9.7], "optB88-vdW": [7.6, 8.6, 9.3, 9.9], "spread": [1.5, 1.2, 1.0, 0.9]}}, "log10_rate_per_site_per_second_if_it_were_the_only_reaction": {"r²SCAN+rVV10": [4.4, 4.3, 4.3, 4.3], "rev-vdW-DF2": [4.4, 4.3, 4.3, 4.3], "optB88-vdW": [4.4, 4.3, 4.3, 4.3], "spread": [0.0, 0.0, 0.0, 0.0]}}]}, "run_times": ["placing of the adsorbate's starts, by geometry alone: 3 s on 4 vCPUs (AMD EPYC).", "relaxations with a learned potential, and not DFT, 2 runs (77 atoms): 2 to 28 s each on one shared H100.", "anneals by molecular dynamics, and relaxations with a learned potential, and not DFT, 3 runs (77 atoms): 43 to 51 s each on one shared H100.", "search for poses with the learned potential PET-MAD-S 1.6.0 and D3 (77 atoms): 811 s on 16 vCPUs (AMD EPYC).", "r²SCAN+rVV10 relaxation, with the learned potential PET-MAD choosing the steps, 9 runs (64 to 77 atoms): 118 to 611 s each on 16 vCPUs (AMD EPYC).", "r²SCAN+rVV10 single point, with a search for lower electronic states, 9 runs (64 to 77 atoms): 533 to 693 s each on 16 vCPUs (AMD EPYC).", "r²SCAN+rVV10 relaxation of a molecule in the DFT code, with the learned potential PET-MAD choosing the steps (13 atoms): 38 s on 8 vCPUs (AMD EPYC).", "r²SCAN+rVV10 single point of a molecule in the DFT code, with a search for lower electronic states (13 atoms): 49 s on 8 vCPUs (AMD EPYC).", "search for the step's paths with the learned potential PET-MAD and D3(BJ), 3 runs (77 atoms): 751 to 1,779 s each on 16 vCPUs (AMD EPYC).", "r²SCAN+rVV10 search for saddles and their ends in the DFT code, with the learned potential PET-MAD choosing the steps, 2 runs (77 atoms): 1,153 to 2,989 s each on 16 vCPUs (AMD EPYC).", "rev-vdW-DF2 single point of a molecule in the DFT code, with a search for lower electronic states (13 atoms): 18 s on 8 vCPUs (AMD EPYC).", "optB88-vdW single point of a molecule in the DFT code, with a search for lower electronic states (13 atoms): 19 s on 8 vCPUs (AMD EPYC).", "RPBE single point of a molecule in the DFT code, with a search for lower electronic states (13 atoms): 10 s on 8 vCPUs (AMD EPYC).", "rev-vdW-DF2 single point, with a search for lower electronic states, 3 runs (64 to 77 atoms): 290 to 342 s each on 16 vCPUs (AMD EPYC).", "optB88-vdW single point, with a search for lower electronic states, 3 runs (64 to 77 atoms): 237 to 279 s each on 16 vCPUs (AMD EPYC).", "RPBE single point, with a search for lower electronic states, 3 runs (64 to 77 atoms): 231 to 371 s each on 16 vCPUs (AMD EPYC).", "rev-vdW-DF2 single points on 3 structures in the DFT code, with a search for lower electronic states (77 atoms): 812 s on 16 vCPUs (AMD EPYC).", "optB88-vdW single points on 3 structures in the DFT code, with a search for lower electronic states (77 atoms): 1,005 s on 16 vCPUs (AMD EPYC).", "RPBE single points on 3 structures in the DFT code, with a search for lower electronic states (77 atoms): 812 s on 16 vCPUs (AMD EPYC).", "r²SCAN+rVV10 force constants by finite differences in the DFT code, 2 runs (77 atoms): 3,540 to 3,851 s each on 16 vCPUs (AMD EPYC).", "r²SCAN+rVV10 force constants by finite differences in the DFT code (13 atoms): 321 s on 8 vCPUs (AMD EPYC)."]}